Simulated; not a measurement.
{"formula": "Cu2Fe3Ti(PO4)6", "space_group": "P1", "property": "Bader charges", "method": {"name": "r²SCAN+U (U = 3 eV on Cu, 2.5 eV on Fe and 1.4 eV on Ti), with Bader's analysis of the density", "program": "our DFT code", "known_error": "In our tests on over 100 crystals, our DFT code's and VASP's mean charges of an element differed by 0.01 e in the median, and by about 0.3 e at most, in perchlorates, where our DFT code's match a calculation with all the electrons."}, "notes": ["Sites are numbered by element in the order of the structure's list, and are given only where an element's atoms differ by 0.05 e or more.", "A Bader charge is not an oxidation state: in a salt it's usually smaller, and in an alloy it also counts how the atoms share the space.", "Our own script averages the atoms' charges, and gives any maximum of the density on a bond between two like atoms of a non-metal or metalloid to those atoms.", "Electrons between the atoms, as in an electride, count as an atom's unless the density has a maximum there.", "The remaining notes are on the crystal's structure and ground state.", "r²SCAN+U can choose the wrong magnetic order, or give one to a crystal that really has none.", "With a U, an order of the d orbitals can distort a crystal far more than it really does."], "caution": "The crystal's structure or ground state is in some doubt; see the notes after the results.", "structure": {"cell": {"a": 8.305, "b": 8.32, "c": 8.554, "alpha": 92.48, "beta": 117.91, "gamma": 118.28}, "sites": [["Cu", "1a", 0, 0, 0], ["Cu", "1a", 0.0031, 0.5023, 0.5077], ["Fe", "1a", 0.2921, 0.3605, 0.6546], ["Fe", "1a", 0.2925, 0.8593, 0.1547], ["Fe", "1a", 0.7163, 0.1468, 0.8601], ["Ti", "1a", 0.7084, 0.6419, 0.3572], ["P", "1a", 0.2019, 0.4582, 0.2554], ["P", "1a", 0.2127, 0.9454, 0.4713], ["P", "1a", 0.4775, 0.2436, 0.0376], ["P", "1a", 0.5212, 0.7573, 0.9711], ["P", "1a", 0.7908, 0.0578, 0.5417], ["P", "1a", 0.7965, 0.5465, 0.7548], ["O", "1a", 0.0263, 0.7438, 0.4445], ["O", "1a", 0.0415, 0.2601, 0.0953], ["O", "1a", 0.1665, 0.4471, 0.4175], ["O", "1a", 0.1727, 0.6124, 0.185], ["O", "1a", 0.179, 0.9371, 0.2765], ["O", "1a", 0.1844, 0.1081, 0.5078], ["O", "1a", 0.2981, 0.0841, 0.0594], ["O", "1a", 0.3396, 0.5984, 0.7782], ["O", "1a", 0.359, 0.3064, 0.8847], ["O", "1a", 0.406, 0.8291, 0.0185], ["O", "1a", 0.4263, 0.9797, 0.6243], ["O", "1a", 0.4365, 0.5146, 0.3278], ["O", "1a", 0.57, 0.5015, 0.6845], ["O", "1a", 0.5729, 0.0219, 0.3913], ["O", "1a", 0.5985, 0.1778, 0.9953], ["O", "1a", 0.6283, 0.6859, 0.1253], ["O", "1a", 0.6538, 0.4055, 0.232], ["O", "1a", 0.7075, 0.9168, 0.9586], ["O", "1a", 0.8095, 0.8928, 0.4832], ["O", "1a", 0.8246, 0.0597, 0.7337], ["O", "1a", 0.8254, 0.3898, 0.8178], ["O", "1a", 0.8336, 0.5621, 0.5908], ["O", "1a", 0.9667, 0.7452, 0.9172], ["O", "1a", 0.9711, 0.2578, 0.5626]], "relaxed_in": "r²SCAN+U (U = 3 eV on Cu, 2.5 eV on Fe and 1.4 eV on Ti)", "starting_structure": "a calculated one from the Materials Project"}, "values": {"mean_charges_e": {"Cu": 1.38, "Fe": 2.07, "Ti": 2.49, "P": 3.9, "O": -1.45}, "charges_of_unlike_sites_e": {"O1": -1.46, "O2": -1.47, "O3": -1.47, "O4": -1.47, "O5": -1.35, "O6": -1.4, "O7": -1.44, "O8": -1.46, "O9": -1.47, "O10": -1.43, "O11": -1.48, "O12": -1.43, "O13": -1.48, "O14": -1.47, "O15": -1.48, "O16": -1.44, "O17": -1.46, "O18": -1.47, "O19": -1.43, "O20": -1.47, "O21": -1.49, "O22": -1.46, "O23": -1.45, "O24": -1.45}, "mean_basin_volumes_Å3": {"Cu": 10.5, "Fe": 7.4, "Ti": 6.8, "P": 2.8, "O": 15.0}}, "ground_state": {"method": "r²SCAN+U", "program": "our DFT code", "energy_above_hull_meV_per_atom": 54, "magnetic_order": "ferrimagnetic", "kind_of_order_is_decided_in_this_method": false}, "notes_on_the_results": {"notes": ["The remaining notes are on the crystal's structure and ground state.", "The crystal's relaxation began in space group R3 with 36 atoms in the primitive cell, and didn't keep that symmetry.", "The magnetic order is undecided, since the lowest states are too close to rank with confidence.", "The ground state's Fermi level lies about 0.3 eV below a gap of about 1.4 eV, with 1 hole between them for every 36 atoms.", "The crystal comes out as a metal with its U, which suits insulators: a U favours moments, and an order of charges or orbitals that would open a gap can be missed."]}, "run_times": {"this_property": ["Our DFT code, r²SCAN+U single point with Bader charges (36 atoms, 6×6×6 k-mesh, spin-polarised): 7.3 min on 16 vCPUs (AMD EPYC)."]}}